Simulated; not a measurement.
{"formula": "SrGdCrO4", "space_group": "I4mm", "property": "magnetic ordering temperature, exchange couplings and magnons", "method": {"name": "r²SCAN linear response, with a classical Monte Carlo", "program": "The DFT code and UppASD 6.0.2"}, "notes": ["These values belong to the calculated collinear order, which may well not be the real one, and another order would have others.", "The spins are turned slightly, with all the electrons free to relax, and the energy is mapped on E = −Σ J e·e over pairs of unit vectors, so a positive J favours parallel spins.", "The magnons are from linear spin-wave theory without anisotropy.", "The response leaves out the U with which the crystal was relaxed.", "The Curie–Weiss temperature is much rougher than an ordering temperature, and can have the wrong sign where couplings compete.", "A coupling's neighbours are the number of such pairs that an atom of its first site has, on average.", "The remaining notes are on the crystal's structure and ground state.", "In our tests on oxides, the gap in r²SCAN with a U missed measured ones by 0.5 eV on average, and was about as often too wide as too narrow.", "r²SCAN+U can choose the wrong magnetic order, or give one to a crystal that really has none."], "caution": "Some of these results are doubtful; see the notes after them.", "structure": {"cell": {"a": 3.823, "c": 12.139}, "sites": [["Sr", "2a", 0, 0, 0], ["Gd", "2a", 0, 0, 0.2824], ["Cr", "2a", 0, 0, 0.6425], ["O", "2a", 0, 0, 0.4687], ["O", "2a", 0, 0, 0.8065], ["O", "4b", 0, 0.5, 0.1527]], "relaxed_in": "r²SCAN+U (U = 1 eV on Cr)", "starting_structure": "a guess, made by putting other elements into a known structure and scaling its cell"}, "values": {"neel_temperature_K": 150, "mean_field_temperature_K": 367, "curie_weiss_temperature_K": -76, "model_keeps_the_order": true, "magnon_bandwidth_meV": 67, "fastest_magnon_speed_km_per_s": 1.6, "slowest_magnon_speed_km_per_s": 0.04, "mean_spins_with_what_they_induce_μB": {"Gd": 6.99, "Cr": 2.92}, "chief_couplings": [{"pair": "Gd–Cr", "distance_Å": 3.19, "neighbours": 4, "spins": "half opposed", "J_meV": -0.8}, {"pair": "Gd–Cr", "distance_Å": 4.37, "neighbours": 1, "spins": "opposed", "J_meV": -2.5}, {"pair": "Gd–Gd", "distance_Å": 3.82, "neighbours": 4, "spins": "opposed", "J_meV": -0.22}, {"pair": "Cr–Cr", "distance_Å": 3.82, "neighbours": 4, "spins": "opposed", "J_meV": -24.0}]}, "ground_state": {"method": "r²SCAN+U", "program": "dft", "energy_above_hull_meV_per_atom": 15, "magnetic_order": "antiferromagnetic", "kind_of_order_is_decided_in_this_method": null}, "notes_on_the_results": {"notes": ["In this calculation it is an insulator.", "All of one atom's couplings add up to: Gd +3.10, Cr +97.1 meV. In such a sum each counts as positive where it favours this order. The model fades them out between 7 and 14 Å, and each sum is of the faded ones, though the chief couplings are given whole. In the model, parallel spins lie 53 meV per spin above this order, with the structure held.", "This order isn't quite stable in the model, but cooling it in UppASD finds nothing that is lower by a thousandth of its energy.", "In one direction its order has next to no stiffness, since its layers or chains are hardly coupled or since couplings cancel, and a lone layer or chain of such spins never quite orders. So the Monte Carlo's figure is only an estimate: the temperature at which the order spreads across the finite sample that was simulated, or across one of its layers. Whether and where the real crystal orders would depend on its anisotropy and on quantum fluctuations, which are left out.", "The response is on a k-mesh of 162 points, with a smearing of 0.05 eV.", "With the same couplings, quantum spins that all had one S would have mean-field and Curie–Weiss temperatures (S + 1)/S times as large as these classical ones. But the model's moments differ in size, and if the real spins do too, no such factor holds.", "For Cr, Mn, Fe and Ni, r²SCAN's couplings are usually too strong (judging by Alaei et al., arXiv:2504.15764). Classical spins order too low, which partly hides that in the temperature.", "The remaining notes are on the crystal's structure and ground state.", "Whether the kind of order is decided isn't given, since it didn't pass our checks."]}, "run_times": {"this_property": ["r²SCAN single point (14 atoms, 96 k-points, spin-polarised, light settings): 28 s on 4 vCPUs (Intel Xeon).", "r²SCAN single point with exchange couplings (14 atoms, 162 k-points, spin-polarised): 7.6 min on 8 vCPUs (Intel Xeon).", "UppASD, classical Heisenberg Monte Carlo temperature scan with the model's ground state and spin waves (4 spins and 504 couplings per cell, supercells of some thousands of spins): 2.9 min on 2 vCPUs (Intel Xeon).", "Together these used 69 vCPU-minutes."]}}